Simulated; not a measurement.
{"formula": "LiVN2", "space_group": "I-42d", "property": "spin–orbit splittings at the band edges", "method": {"name": "r²SCAN with spin–orbit coupling", "program": "dft", "known_error": "In our tests on 11 semiconductors with no atom heavier than tellurium, r²SCAN's split-off energies were typically 5% under the measured ones (in Carrier and Wei, arXiv:cond-mat/0403409), while its gaps are usually too narrow, and its spin splittings have had only one test against measurement (Sakano et al., arXiv:1205.3005)."}, "notes": ["The bands, and so the gap, were made self-consistent with spin–orbit coupling, with no atom moved.", "Coordinates of k are in the reciprocal axes of the conventional cell.", "The remaining notes are on the crystal's structure and ground state.", "The gap in r²SCAN is typically 20 to 30% too narrow, by our tests."], "structure": {"cell": {"a": 4.633, "c": 8.373}, "sites": [["Li", "4a", 0, 0, 0], ["V", "4b", 0, 0, 0.5], ["N", "8d", 0.3071, 0.25, 0.125]], "relaxed_in": "r²SCAN", "starting_structure": "a calculated one from the Alexandria database"}, "values": {"r²SCAN_gap_without_the_coupling_eV": 1.64, "r²SCAN_gap_with_the_coupling_eV": 1.64, "valence_top_at": "near k = (0.54, 0, 0)", "conduction_bottom_at": "Γ", "valence_spin_splitting_meV": 4, "conduction_spin_splitting_meV": 0, "conduction_spin_splitting_coefficient_α_eV_Å": "under 0.05"}, "ground_state": {"method": "r²SCAN", "program": "dft", "energy_above_hull_meV_per_atom": 20, "magnetic_order": "none"}, "notes_on_the_results": {"notes": ["Without the coupling, neither edge is a threefold level that lies clear of the other bands, so no split-off energy is given.", "Spins at the valence edge: the band's two branches lie 4.0 meV apart. The edge is a valley away from the k-points at which time reversal makes them meet, so it has no linear coefficient.", "Spins at the conduction edge: the band's two branches lie within 1 meV of each other. Near Γ they have no splitting that is linear in k, or one with a coefficient under 0.05 eV Å. The fit gives about 0.011, which is too small to be resolved here.", "The remaining notes are on the crystal's structure and ground state.", "The crystal lies 20 meV per atom above another structure of this formula, one from the Materials Project in space group Pna2_1."]}, "run_times": {"this_property": ["r²SCAN+SOC single point with band energies (8 atoms, 5×5×5 k-mesh, with a search for the band edges over many further k-points): 10 s on 16 vCPUs (Intel Xeon)."]}}